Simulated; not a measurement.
{"formula": "CoPd2Cu", "space_group": "R-3m", "property": "plasma frequency and Fermi velocity", "method": {"name": "r²SCAN", "program": "The DFT code and BoltzTraP2 26.3.1", "known_error": "In our tests on 28 metals, its plasma frequencies missed the measured ones by 13% in the median and were mostly too high, most of all in the magnets Fe and FeSn, at 1.7 and 2.6 times the measured."}, "notes": ["BoltzTraP2 interpolated the bands from 420 irreducible k-points. The sums over the Fermi surface are at 300 K, without spin–orbit coupling. The plasma frequency is Drude's, unscreened. All electrons are taken to have one mean free path λ, which isn't calculated. Correlations that make electrons heavier are left out.", "These are the figures of the magnetic order that is given, and can change much with that order.", "The remaining notes are on the crystal's structure and ground state.", "r²SCAN puts the magnetic metals Cr, Fe and Co too low in energy beside many of their compounds, so one that has been made can seem unstable, most of all where that element is among its competing phases.", "r²SCAN can give a metal moments that are too large, or that the real one lacks, and can choose the wrong order."], "structure": {"cell": {"a": 2.689, "c": 25.488}, "sites": [["Co", "3a", 0, 0, 0], ["Pd", "6c", 0, 0, 0.2506], ["Cu", "3b", 0, 0, 0.5]], "relaxed_in": "r²SCAN", "starting_structure": "a calculated one from the Alexandria database"}, "values": {"plasma_frequency_eV": 6.4, "rms_fermi_velocity_1e5_m_per_s": 4.85, "resistivity_times_mean_free_path_1e-16_ohm_m2": 7.42, "lowest_plasma_frequency_eV": 5.63, "highest_plasma_frequency_eV": 6.76, "resistivity_times_mean_free_path_along_best_axis_1e-16_ohm_m2": 6.32, "resistivity_times_mean_free_path_along_worst_axis_1e-16_ohm_m2": 11.4, "spin_polarisation_of_current_percent": 27}, "ground_state": {"method": "r²SCAN", "program": "dft", "energy_above_hull_meV_per_atom": 90, "magnetic_order": "ferromagnetic"}, "notes_on_the_results": {"notes": ["The plasma frequency is 6.76 eV in the ab plane and 5.63 along c, with a root mean square of 6.40.", "The resistivity times λ is 6.32 × 10⁻¹⁶ Ω m² in the ab plane and 11.4 along c, with a harmonic mean of 7.42.", "The mean plasma frequency is 5.10 eV for the majority spin and 3.87 eV for the minority spin, which add in squares. In these sums the two spins have 0.14 and 0.75 states per eV and atom, with root-mean-square velocities of 9.70 and 3.19 × 10⁵ m/s. With one relaxation time, the current's spin polarisation is 27%, in favour of the majority spin.", "The remaining notes are on the crystal's structure and ground state.", "Another structure of this formula, one built by analogy with a form of MnPd₂Cu, in space group Fm-3m, lies 73 meV per atom below the crystal."]}, "run_times": {"this_property": ["r²SCAN single point with band energies, 3 runs (4 atoms, 5,400 k-points, spin-polarised): from 27 s (bands at 160 k-points) to 30 s (bands at 320 k-points) on 16 vCPUs (Intel Xeon), summing to 86 s.", "BoltzTraP2, band interpolation and Boltzmann transport, 2 runs (4 atoms, 14 bands): 20 s (160 irreducible k-points) and 31 s (420 irreducible k-points) on 4 vCPUs (AMD EPYC).", "Together these used 26 vCPU-minutes."]}}